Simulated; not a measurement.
{"material": "amorphous SiO₂/largely crystalline HfO₂ with an oxide layer of 75% Y and 25% Nb", "family": "dipole layers between amorphous silica and largely crystalline hafnia", "design": {"dopant": "Nb", "codopant": "Y", "share": 75}, "added_cations_1e14_per_cm2": {"Nb": 1.81, "Y": 5.44}, "method": "Learned potentials made this structure. NEP89 quenched the two films, and PET-MAD relaxed them, and then, with every mass set to 25 u, melted the middle of the stack at 5000 K, held it at 3200 K for 4.5 ps, cooled it to 1400 K in 9 ps and then to 100 K, and relaxed it. r²SCAN at 500 eV (PAW, Γ point, dipole correction) then relaxed it for up to 12 steps, towards 0.12 eV/Å. Atoms tagged 0 stayed where the potentials put them, and those tagged 2 moved as one body. The undoped stacks' and crystalline oxides' values were calculated beforehand in the DFT code, with the same PAW files. A threshold shift is the vacuum step of a blank, which is the same stack with a layer of HfO₂, less this stack's.", "check_against_measurements": "This method missed its check: for six elements, differences between mean shifts were 0.32 V off, where 0.25 was allowed and predicting no change gives 0.44. That supports a large change's direction, and not its size. The other quantities are unchecked. No measured shift was compared for Nb. Measured with Y alone, in other stacks: −0.14 V for 0.1 nm of its oxide, and −0.22 V for 0.7 nm (Zheng et al., IEEE Transactions on Electron Devices, 2022).", "limits": "There is no silicon channel, gate metal or fixed charge, and the layer was put at the interface by hand. The potentials have no explicit long-range electrostatics. PET-MAD's energies favour large dipoles more than r²SCAN's do, so it probably exaggerates differences between layers. The slab's free faces can set its gap. The melt's height is fixed by an assumed volume for each oxide, which the added thickness mostly repeats.", "note": "This is one small glass. Its step scatters from glass to glass by 0.6 to 1.2 V, depending on the layer, so only the mean of many is a prediction. A state's shares are as the DFT code divides it among the atoms, and another division would give other shares.", "zero_of_the_shifts": "The blank only adds HfO₂ to HfO₂, which should shift nothing, yet its vacuum step lies 0.26 ± 0.05 V from that of the stack with no layer, for an unknown cause. So the zero of these shifts is unsure by about that much, and those from the blank were mostly more negative than the measured ones.", "threshold_shift_of_all_cells_V": {"mean": -0.374, "standard_error": 0.071, "cells": 128, "mean_from_the_stack_with_no_layer": -0.109}, "r2SCAN": {"vacuum_step_hafnia_less_silica_eV": -2.555, "slab_gap_eV": 3.321, "highest_filled_state_shares": {"Si": 0.03, "O": 0.95, "Hf": 0.0, "Nb": 0.0, "Y": 0.01}, "lowest_empty_state_shares": {"Si": 0.0, "O": 0.42, "Hf": 0.56, "Nb": 0.0, "Y": 0.02}, "threshold_shift_V": 0.861, "largest_force_left_eV_per_angstrom": 0.113, "dopants": {"Nb": {"effective_coordination_number": 4.91, "oxygen_bond_angstrom": 1.944, "share_of_its_oxygens_on_Si": 0.18, "share_of_its_oxygens_on_Hf": 0.55}, "Y": {"effective_coordination_number": 5.03, "oxygen_bond_angstrom": 2.241, "share_of_its_oxygens_on_Si": 0.46, "share_of_its_oxygens_on_Hf": 0.42}}, "Si_O_Si_bridges": 41, "oxygens_on_one_Si": 14, "O_O_bonds": 0}, "structure_from_the_learned_potentials": {"cell_angstrom": [10.5, 10.5, 29.0], "elements": "Si O O O O O Si O O O O O Si Si O Si O O O Si O O O Si O Si Si Si O O Si Si O Si Si Si O O O Si Si O Si O O Si O O O O O Si O Si O O O O Si O Si O Si O O O O O O O O O O O O O O O Hf Hf O O O O O Hf Hf Hf Hf O O O O O O O Hf O Hf Hf O Hf O Hf Hf O O O O O Hf O O O O O O Hf O O O Hf O O Hf Hf O Hf O O Hf O Hf Hf O Hf O O O O O O Hf Hf O Nb O O Y O O O Nb Y O O Y O Y O Y O O Y O O", "tags": "1101111100111111100001001000011101100010000010000010101010100010111001111112221212212121112122112122222122211121121221121211111222122122111222111111111111111111111111", "positions_angstrom": [[0.248, 3.778, 10.393], [3.102, 8.207, 13.66], [5.498, 1.942, 7.618], [1.479, 10.245, 9.932], [9.49, 0.174, 13.804], [3.006, 6.353, 10.396], [2.753, 5.278, 9.258], [9.219, 8.888, 15.764], [8.62, 5.064, 6.519], [3.021, 6.167, 7.825], [2.708, 0.942, 12.106], [9.236, 4.361, 10.731], [0.665, 8.847, 10.27], [6.293, 1.787, 12.489], [1.76, 6.076, 13.044], [8.454, 1.336, 14.316], [3.878, 4.406, 12.215], [2.45, 4.68, 5.616], [6.457, 4.384, 7.847], [3.416, 8.642, 6.08], [3.221, 0.674, 7.258], [8.113, 5.927, 9.13], [1.993, 8.897, 6.875], [6.089, 3.212, 6.796], [9.256, 2.294, 15.338], [8.752, 9.887, 7.141], [2.376, 6.126, 6.31], [6.188, 8.374, 7.63], [5.011, 3.895, 5.793], [3.614, 1.424, 9.661], [1.668, 7.705, 13.038], [2.834, 0.336, 10.631], [9.232, 0.253, 5.841], [7.925, 5.358, 10.652], [2.222, 4.539, 12.73], [0.744, 7.982, 7.402], [3.233, 3.182, 7.611], [9.786, 8.64, 7.313], [0.923, 7.819, 9.006], [7.53, 5.58, 7.634], [8.826, 3.444, 6.42], [0.48, 1.343, 7.458], [0.002, 1.269, 5.899], [3.533, 9.895, 5.049], [1.242, 4.575, 9.31], [3.462, 3.5, 6.012], [7.404, 2.807, 5.948], [4.726, 8.61, 7.013], [8.807, 0.345, 8.46], [3.287, 2.171, 5.105], [4.002, 4.204, 9.638], [3.953, 1.818, 8.16], [8.293, 8.487, 13.32], [2.821, 0.724, 5.652], [5.76, 2.741, 11.271], [9.991, 2.781, 5.492], [6.23, 5.118, 10.735], [9.069, 2.975, 7.962], [4.939, 4.104, 10.96], [6.768, 6.92, 7.212], [9.789, 1.638, 8.519], [0.836, 6.633, 6.472], [9.535, 9.076, 14.199], [7.237, 9.408, 6.967], [9.614, 9.072, 10.567], [10.443, 2.228, 9.899], [1.163, 3.828, 11.735], [3.229, 7.18, 5.398], [1.272, 0.677, 5.138], [8.006, 6.31, 11.965], [6.71, 5.553, 20.306], [6.201, 8.456, 9.269], [4.098, 2.505, 16.734], [9.202, 5.355, 20.254], [7.355, 9.565, 17.612], [10.16, 5.388, 23.902], [2.103, 5.394, 23.941], [7.671, 3.646, 22.133], [6.394, 0.591, 16.871], [0.955, 0.139, 23.522], [0.971, 8.635, 19.656], [10.198, 3.638, 21.944], [2.104, 8.888, 23.941], [1.188, 1.501, 16.817], [4.905, 5.4, 23.883], [0.804, 0.24, 19.886], [3.536, 8.893, 22.406], [0.502, 4.03, 19.681], [9.766, 2.043, 17.214], [0.842, 2.152, 20.133], [4.906, 1.899, 23.884], [3.731, 8.632, 20.226], [10.197, 7.14, 21.945], [4.946, 7.145, 21.924], [4.07, 1.897, 20.348], [8.227, 1.834, 20.4], [8.788, 5.396, 22.429], [8.867, 8.915, 20.336], [8.788, 1.896, 22.428], [0.956, 7.141, 23.523], [7.673, 7.148, 22.133], [6.196, 0.148, 23.516], [4.905, 8.897, 23.88], [7.898, 0.037, 19.446], [0.957, 3.64, 23.523], [2.417, 0.14, 22.123], [4.945, 3.643, 21.928], [6.485, 6.773, 18.027], [9.838, 0.36, 18.597], [2.191, 3.94, 18.584], [6.198, 3.647, 23.516], [8.985, 6.847, 18.07], [1.123, 6.065, 19.592], [7.345, 5.398, 23.946], [2.507, 0.224, 18.796], [2.42, 3.643, 22.126], [10.16, 8.896, 23.9], [7.754, 7.814, 16.552], [7.877, 1.627, 17.605], [2.107, 1.889, 23.941], [6.218, 9.153, 19.944], [6.198, 7.148, 23.513], [4.021, 6.008, 19.395], [6.117, 1.035, 19.081], [2.531, 7.445, 19.042], [5.661, 7.229, 19.885], [0.44, 8.318, 13.904], [3.537, 1.892, 22.409], [7.348, 1.899, 23.951], [7.669, 0.149, 22.134], [4.015, 4.305, 17.993], [7.345, 8.899, 23.947], [3.536, 5.395, 22.408], [4.471, 0.032, 19.628], [2.417, 7.143, 22.122], [8.787, 8.898, 22.427], [4.042, 5.224, 16.318], [4.572, 10.359, 17.526], [6.094, 3.952, 18.35], [4.944, 0.146, 21.928], [10.165, 1.89, 23.897], [10.196, 0.136, 21.942], [9.968, 7.274, 19.79], [7.754, 5.238, 18.658], [1.445, 8.228, 11.544], [2.959, 0.938, 16.831], [7.169, 0.655, 15.075], [6.122, 8.1, 15.285], [4.607, 7.678, 10.628], [3.22, 0.166, 15.233], [5.16, 1.9, 13.659], [5.89, 7.99, 12.346], [6.957, 6.847, 13.628], [4.154, 10.291, 13.141], [3.877, 9.608, 10.907], [8.021, 6.374, 15.115], [4.402, 3.759, 14.588], [7.781, 2.18, 13.065], [7.612, 9.108, 11.271], [6.314, 0.249, 12.01], [4.108, 7.278, 15.476], [2.916, 7.747, 17.218], [5.502, 5.736, 14.022], [6.215, 2.879, 20.238], [9.595, 3.805, 18.212], [2.387, 3.81, 14.138]]}, "structure_after_r2SCAN": {"cell_angstrom": [10.5, 10.5, 29.0], "elements": "Si O O O O O Si O O O O O Si Si O Si O O O Si O O O Si O Si Si Si O O Si Si O Si Si Si O O O Si Si O Si O O Si O O O O O Si O Si O O O O Si O Si O Si O O O O O O O O O O O O O O O Hf Hf O O O O O Hf Hf Hf Hf O O O O O O O Hf O Hf Hf O Hf O Hf Hf O O O O O Hf O O O O O O Hf O O O Hf O O Hf Hf O Hf O O Hf O Hf Hf O Hf O O O O O O Hf Hf O Nb O O Y O O O Nb Y O O Y O Y O Y O O Y O O", "tags": "1101111100111111100001001000011101100010000010000010101010100010111001111112221212212121112122112122222122211121121221121211111222122122111222111111111111111111111111", "positions_angstrom": [[0.336, 3.755, 10.39], [3.368, 8.124, 13.469], [5.498, 1.942, 7.618], [1.63, 10.249, 9.908], [9.838, 0.234, 13.503], [3.122, 6.296, 10.391], [2.838, 5.253, 9.229], [9.561, 9.04, 15.557], [8.62, 5.064, 6.519], [3.021, 6.167, 7.825], [2.928, 0.839, 12.127], [9.349, 4.406, 10.726], [0.823, 8.856, 10.229], [6.562, 1.82, 12.305], [1.92, 6.032, 12.976], [8.824, 1.407, 14.015], [4.03, 4.365, 12.13], [2.45, 4.68, 5.616], [6.457, 4.384, 7.847], [3.416, 8.642, 6.08], [3.221, 0.674, 7.258], [8.21, 5.939, 9.069], [1.993, 8.897, 6.875], [6.089, 3.212, 6.796], [9.666, 2.368, 15.008], [8.752, 9.887, 7.141], [2.376, 6.126, 6.31], [6.188, 8.374, 7.63], [5.011, 3.895, 5.793], [3.672, 1.468, 9.679], [1.897, 7.659, 12.913], [2.983, 0.31, 10.62], [9.232, 0.253, 5.841], [8.048, 5.401, 10.586], [2.372, 4.49, 12.681], [0.744, 7.982, 7.402], [3.233, 3.182, 7.611], [9.786, 8.64, 7.313], [0.972, 7.798, 8.989], [7.53, 5.58, 7.634], [8.826, 3.444, 6.42], [0.48, 1.343, 7.458], [0.002, 1.269, 5.899], [3.533, 9.895, 5.049], [1.336, 4.535, 9.314], [3.462, 3.5, 6.012], [7.404, 2.807, 5.948], [4.726, 8.61, 7.013], [8.807, 0.345, 8.46], [3.287, 2.171, 5.105], [4.138, 4.214, 9.554], [3.953, 1.818, 8.16], [8.525, 8.574, 13.179], [2.821, 0.724, 5.652], [5.955, 2.77, 11.121], [9.991, 2.781, 5.492], [6.353, 5.17, 10.717], [9.069, 2.975, 7.962], [5.085, 4.112, 10.856], [6.768, 6.92, 7.212], [9.789, 1.638, 8.519], [0.836, 6.633, 6.472], [9.822, 9.16, 13.973], [7.237, 9.408, 6.967], [9.794, 9.124, 10.561], [10.457, 2.22, 9.902], [1.272, 3.771, 11.731], [3.229, 7.18, 5.398], [1.272, 0.677, 5.138], [8.155, 6.48, 11.787], [7.231, 5.629, 20.036], [6.26, 8.431, 9.265], [4.618, 2.481, 16.527], [9.694, 5.408, 19.976], [7.731, 9.701, 17.334], [10.7, 5.456, 23.626], [2.643, 5.462, 23.666], [8.211, 3.713, 21.858], [6.788, 0.782, 16.62], [1.495, 0.206, 23.246], [1.478, 8.672, 19.409], [10.737, 3.705, 21.669], [2.644, 8.955, 23.666], [1.658, 1.562, 16.555], [5.444, 5.468, 23.607], [1.218, 0.278, 19.584], [4.075, 8.96, 22.131], [0.958, 4.056, 19.41], [10.219, 2.124, 16.871], [1.316, 2.181, 19.881], [5.446, 1.967, 23.609], [4.25, 8.686, 19.973], [10.737, 7.207, 21.67], [5.486, 7.212, 21.649], [4.581, 1.981, 20.071], [8.76, 1.885, 20.121], [9.328, 5.463, 22.154], [9.418, 9.018, 20.054], [9.327, 1.963, 22.153], [1.495, 7.208, 23.248], [8.213, 7.215, 21.858], [6.736, 0.216, 23.241], [5.445, 8.965, 23.605], [8.377, 0.09, 19.12], [1.496, 3.707, 23.248], [2.957, 0.208, 21.848], [5.485, 3.711, 21.653], [6.924, 6.826, 17.773], [10.31, 0.417, 18.247], [2.666, 3.949, 18.354], [6.737, 3.714, 23.241], [9.425, 6.959, 17.82], [1.593, 6.086, 19.343], [7.885, 5.465, 23.67], [2.968, 0.282, 18.561], [2.959, 3.711, 21.851], [10.7, 8.964, 23.625], [8.131, 7.93, 16.338], [8.346, 1.73, 17.331], [2.647, 1.957, 23.665], [6.732, 9.204, 19.686], [6.737, 7.215, 23.238], [4.501, 5.993, 19.246], [6.606, 1.113, 18.836], [3.021, 7.448, 18.874], [6.155, 7.282, 19.615], [0.693, 8.323, 13.759], [4.076, 1.96, 22.134], [7.888, 1.967, 23.676], [8.209, 0.217, 21.859], [4.489, 4.294, 17.789], [7.885, 8.966, 23.671], [4.075, 5.462, 22.133], [4.964, 0.096, 19.375], [2.956, 7.21, 21.846], [9.327, 8.966, 22.152], [4.424, 5.232, 16.142], [5.048, 10.398, 17.324], [6.595, 4.012, 18.098], [5.484, 0.213, 21.652], [10.705, 1.957, 23.622], [10.735, 0.204, 21.666], [10.458, 7.329, 19.516], [8.246, 5.305, 18.368], [1.671, 8.189, 11.428], [3.4, 0.936, 16.627], [7.571, 0.737, 14.833], [6.437, 8.148, 15.125], [4.714, 7.627, 10.672], [3.663, 0.042, 15.099], [5.479, 1.914, 13.521], [6.043, 8.124, 12.348], [7.213, 6.943, 13.517], [4.514, 10.227, 12.992], [4.068, 9.601, 10.781], [8.352, 6.452, 14.943], [4.678, 3.775, 14.396], [8.076, 2.236, 12.798], [7.771, 9.101, 11.092], [6.562, 0.293, 11.813], [4.43, 7.29, 15.278], [3.35, 7.773, 17.058], [5.806, 5.749, 13.857], [6.764, 2.944, 19.976], [10.087, 3.873, 17.906], [2.62, 3.792, 14.094]]}, "run_times": ["melt and quench of 2 cells with the learned potential PET-MAD, 64 runs (166 atoms): 2,129 to 5,341 s each on 4 vCPUs (AMD EPYC, Intel Xeon).", "r²SCAN relaxation, 128 runs (166 atoms): 112 to 781 s each on 16 vCPUs (AMD EPYC, Intel Xeon).", "HSE06 single point, 4 runs (166 atoms): 390 to 720 s each on 16 vCPUs (AMD EPYC, Intel Xeon)."]}